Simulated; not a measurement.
{"formula": "Ag2S2O7", "space_group": "P-1", "property": "electric field gradients and quadrupole couplings", "method": {"name": "r²SCAN", "program": "dft", "known_error": "In our tests on 74 crystals, 83 quadrupole couplings of various elements lay typically 10% from the measured ones, and within 25% four times in five, though small ones can be far off."}, "notes": ["The gradients are for atoms at rest. Vzz is the tensor's principal value of largest size. A coupling is the size of eQVzz/h, for the isotope's tabulated quadrupole moment Q (Stone, IAEA, INDC(NDS)-0833, 2021). A site's number counts its element's sites in the structure's order.", "The remaining notes are on the crystal's structure and ground state.", "A crystal with this formula and space group has been made, but this one began from another, predicted structure, and needn't have the same arrangement of atoms.", "r²SCAN puts Cu's and Ag's filled d levels too high, so such a compound's gap is typically 0.8 to 1.5 eV too narrow, and can close."], "caution": "Some of these results are doubtful; see the notes after them.", "structure": {"cell": {"a": 6.909, "b": 6.994, "c": 6.954, "alpha": 83.54, "beta": 61.82, "gamma": 84.84}, "sites": [["Ag", "2i", 0.1288, 0.1788, 0.2358], ["Ag", "2i", 0.2657, 0.3603, 0.6991], ["S", "2i", 0.2355, 0.6666, 0.2477], ["S", "2i", 0.3606, 0.8484, 0.8064], ["O", "2i", 0.1061, 0.5267, 0.222], ["O", "2i", 0.1028, 0.8354, 0.3484], ["O", "2i", 0.2119, 0.7239, 0.7922], ["O", "2i", 0.2635, 0.0359, 0.8821], ["O", "2i", 0.3766, 0.5826, 0.3388], ["O", "2i", 0.418, 0.7402, 0.0024], ["O", "2i", 0.4191, 0.1485, 0.3744]], "relaxed_in": "r²SCAN", "starting_structure": "a calculated one from the Alexandria database"}, "values": {"sites": {"Ag1": {"Vzz_1e21_V_per_m2": 3.31, "asymmetry": 0.89}, "Ag2": {"Vzz_1e21_V_per_m2": 4.81, "asymmetry": 0.78}, "S1": {"Vzz_1e21_V_per_m2": 7.02, "asymmetry": 0.12, "isotope": "33S", "quadrupole_coupling_size_MHz": 11.8, "highest_NQR_line_MHz": 5.91}, "S2": {"Vzz_1e21_V_per_m2": 8.16, "asymmetry": 0.13, "isotope": "33S", "quadrupole_coupling_size_MHz": 13.7, "highest_NQR_line_MHz": 6.87}, "O1": {"Vzz_1e21_V_per_m2": 13.3, "asymmetry": 0.05, "Vzz_axis": "towards a neighbouring S", "isotope": "17O", "quadrupole_coupling_size_MHz": 8.21, "highest_NQR_line_MHz": 2.46}, "O2": {"Vzz_1e21_V_per_m2": 13.0, "asymmetry": 0.34, "Vzz_axis": "towards a neighbouring S", "isotope": "17O", "quadrupole_coupling_size_MHz": 8.06, "highest_NQR_line_MHz": 2.36}, "O3": {"Vzz_1e21_V_per_m2": 13.1, "asymmetry": 0.2, "Vzz_axis": "towards a neighbouring S", "isotope": "17O", "quadrupole_coupling_size_MHz": 8.11, "highest_NQR_line_MHz": 2.41}, "O4": {"Vzz_1e21_V_per_m2": 13.8, "asymmetry": 0.34, "Vzz_axis": "towards a neighbouring S", "isotope": "17O", "quadrupole_coupling_size_MHz": 8.52, "highest_NQR_line_MHz": 2.5}, "O5": {"Vzz_1e21_V_per_m2": 13.4, "asymmetry": 0.33, "Vzz_axis": "towards a neighbouring S", "isotope": "17O", "quadrupole_coupling_size_MHz": 8.29, "highest_NQR_line_MHz": 2.43}, "O6": {"Vzz_1e21_V_per_m2": 16.8, "asymmetry": 0.81, "Vzz_axis": "at 26° to its shortest bond (to S)", "isotope": "17O", "quadrupole_coupling_size_MHz": 10.4, "highest_NQR_line_MHz": 2.84}, "O7": {"Vzz_1e21_V_per_m2": 12.9, "asymmetry": 0.3, "Vzz_axis": "towards a neighbouring S", "isotope": "17O", "quadrupole_coupling_size_MHz": 7.97, "highest_NQR_line_MHz": 2.35}}}, "ground_state": {"method": "r²SCAN", "program": "dft", "energy_above_hull_meV_per_atom": 0, "magnetic_order": "none"}, "notes_on_the_results": {"notes": ["By Löwdin's projections, O4's p orbital along the axis of Vzz holds 1.45 electrons, and the two across it 1.78 each on average; O5's p orbital along the axis of Vzz holds 1.46 electrons, and the two across it 1.77 each on average; O6's p orbital along the axis of Vzz holds 1.37 electrons, and the two across it 1.78 each on average. These counts move charge from anions to cations, so they compare only between sites with like neighbours, and to about 0.03 electron. In our tests such counts followed large changes of a gradient, but not always those of about 10%.", "Where the asymmetry is near 1, Vzz's sign and axis say little."]}, "run_times": {"this_property": ["r²SCAN single point with electric field gradients (22 atoms, 150 k-points): 13 s on 16 vCPUs (AMD EPYC).", "r²SCAN single point (22 atoms, 150 k-points): 19 s on 16 vCPUs (AMD EPYC).", "Together these used 8.5 vCPU-minutes."]}}